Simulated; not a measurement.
{"formula": "BaNdSn2S6", "space_group": "Pmc2_1", "property": "orbital make-up of the electronic states", "method": {"name": "r²SCAN, with Löwdin's projections of the states", "program": "our DFT code", "known_error": "In our tests on 61 crystals, our DFT code and VASP agreed within 0.05 eV on a centre and 1 point on a share nine times in ten, but another choice of orbitals often changes a share by 10 to 60% of itself, and typically moves a centre by 0.1 eV, or by 0.3 for an early metal's d and 0.7 for a metal's p."}, "notes": ["Our DFT code projects the states on free atoms' orbitals, made orthogonal by Löwdin's method, and our own script averages over energy, so counts and shares are approximate.", "A shell's centre is the mean energy of the middle 80% of its filled states, over all its element's atoms, and its marks are the means around their 10% and 90% points. Its count includes its share of the bonds, so a formally empty shell has one too.", "Energies are from the valence-band top, and states are counted down to −17 eV. A shell may have gaps between its marks, so its centre is a mean and needn't be a level. Weight in a distant band can pull a mark far out, and the centre too.", "The shares of the highest filled and the lowest empty state are means over any states that are degenerate with them. Those within 0.3 eV can differ, since a flatter band nearby can outweigh that state.", "The rest of the states lies in shells that aren't named, such as most elements' outer s, or in no orbital, as between the atoms. Most metals' empty p shells aren't projected on, so their neighbours' counts and shares take in part of that weight.", "The empty d shell of Ba is projected on for the shares, and not for the counts.", "The d shells of Ba and Nd are wide enough to take in part of the neighbours' states, so their weight in the filled states can be too high.", "These states are calculated without spin–orbit coupling, which would split Ba 5p and Sn 5p.", "The remaining notes are on the crystal's structure and ground state.", "Nd is calculated as trivalent, with its 4f electrons held in the core, so their moment and levels are left out. Its PAW file is pslibrary's, regenerated with an added f projector that was set by agreement with VASP.", "The ground state's values with spin–orbit coupling are our DFT code's without it, plus the changes that VASP finds in r²SCAN, since our DFT code can't add it with our PAW files that hold 4f electrons in the core."], "values": {"filled_shells": {"Ba 5p": {"electrons_per_atom": 6.0, "centre_eV": -12.5, "lower_mark_eV": -13.4, "upper_mark_eV": -11.6}, "Nd 5d": {"electrons_per_atom": 1.8, "centre_eV": null, "lower_mark_eV": null, "upper_mark_eV": -1.4}, "Sn 5s": {"electrons_per_atom": 1.4, "centre_eV": -7.2, "lower_mark_eV": -13.4, "upper_mark_eV": -2.1}, "Sn 5p": {"electrons_per_atom": 1.9, "centre_eV": null, "lower_mark_eV": null, "upper_mark_eV": -2.1}, "S 3p": {"electrons_per_atom": 4.8, "centre_eV": -2.4, "lower_mark_eV": -4.9, "upper_mark_eV": -1.0}}, "shares_within_0.3_eV_of_the_valence_band_top_percent": {"S 3p": 64, "Sn 5s": 23, "Sn 5p": 4, "Ba 5d": 4, "Nd 5d": 2, "the rest": 3}, "shares_within_0.3_eV_of_the_conduction_band_bottom_percent": {"S 3p": 40, "Sn 5s": 34, "Nd 5d": 9, "Sn 5p": 4, "Ba 5d": 2, "the rest": 11}, "shares_of_the_highest_filled_state_percent": {"S 3p": 65, "Sn 5s": 23, "Sn 5p": 4, "Ba 5d": 3, "Nd 5d": 2, "the rest": 4}, "shares_of_the_lowest_empty_state_percent": {"S 3p": 37, "Sn 5s": 35, "Nd 5d": 9, "Sn 5p": 4, "Ba 5d": 3, "the rest": 12}}, "structure": {"cell": {"a": 4.021, "b": 20.205, "c": 12.032}, "sites": [["Ba", "2a", 0, 0.0792, 0], ["Ba", "2a", 0, 0.3644, 0.4365], ["Nd", "2a", 0, 0.1216, 0.365], ["Nd", "2a", 0, 0.4197, 0.059], ["Sn", "2a", 0, 0.2517, 0.776], ["Sn", "2b", 0.5, 0.0901, 0.6748], ["Sn", "2b", 0.5, 0.2496, 0.1852], ["Sn", "2b", 0.5, 0.4238, 0.7349], ["S", "2a", 0, 0.0149, 0.7397], ["S", "2a", 0, 0.1653, 0.6028], ["S", "2a", 0, 0.2582, 0.0645], ["S", "2a", 0, 0.4924, 0.78], ["S", "2b", 0.5, 0.043, 0.4779], ["S", "2b", 0.5, 0.1228, 0.1875], ["S", "2b", 0.5, 0.1593, 0.8472], ["S", "2b", 0.5, 0.2317, 0.3867], ["S", "2b", 0.5, 0.3181, 0.6357], ["S", "2b", 0.5, 0.3639, 0.9157], ["S", "2b", 0.5, 0.3726, 0.2206], ["S", "2b", 0.5, 0.4761, 0.539]], "relaxed_in": "r²SCAN", "starting_structure": "a measured one from the Crystallography Open Database"}, "ground_state": {"method": "r²SCAN", "program": "our DFT code", "energy_above_hull_meV_per_atom": 0, "magnetic_order_without_4f_moments": "none"}, "notes_on_the_results": {"notes": ["Part of Nd 5d lies far down, among the s bands, which pull its lower mark down to −11.7 eV, and can pull its centre too, which comes out at −3.48 eV, so neither is given as a value.", "Part of Sn 5p lies far down, among the s bands, which pull its lower mark down to −12.9 eV, and can pull its centre too, which comes out at −5.73 eV, so neither is given as a value.", "The highest energy at which Ba 5p holds most of the states is −12.64 eV, with no empty range between that and the next filled states.", "The remaining notes are on the crystal's structure and ground state.", "At its size, the gap in r²SCAN is typically 20 to 40% too narrow, by our tests, and can be under half the real one."]}, "run_times": {"this_property": ["Our DFT code, r²SCAN single point with density of states, 2 runs (40 atoms, 63 k-points, 210-point k-mesh for the density of states): 5.0 to 5.6 min each on 16 vCPUs (AMD EPYC).", "Of these, the runs added for the analysis of the shells (methods run: r²SCAN) used 90 vCPU-minutes.", "Of these, the runs added for the analysis of the band edges (methods run: r²SCAN) used 79 vCPU-minutes.", "A calculation may also rest on runs that weren't added for it."]}}